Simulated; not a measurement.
{"formula": "K2CO3", "space_group": "C2/c", "property": "point defect", "of": {"defect": "Ca on K's site", "site": ["K", "4a", 0, 0, 0]}, "method": {"name": "HSE06 supercell at one k-point, with the atoms held where r²SCAN left them after a search in PBEsol, and corrected for its size", "program": "VASP 6.6.1, with our DFT code for the band gap and the permittivities, and pydefect 0.10.1 for the correction"}, "notes": ["Charges from +1 to −1 were calculated, in a supercell of 60 atoms whose images lie 9.5 Å apart. There, at one mean-value k-point, away from Γ, VASP relaxed twelve defect structures with PBEsol, and then, with r²SCAN, the best at each charge that the defect held. A relaxation stops, often at its first step in the second functional, once it is predicted to gain under 4 meV more in the first or 8 meV in the second, and that gain is counted. One that runs out of steps may have up to 50 meV left. The size correction (after Kumagai and Oba) uses a static permittivity of 5.9 to 7.9 by axis. Of two sites it is on the one that is lowest at a charge of +1, by 0.43 eV in PBEsol. Its other charges were started only there, and on another site its levels may differ.", "Only the nearest neighbours are listed, so longer bonds may be left out.", "The remaining notes are on the crystal's structure and ground state.", "The gap in r²SCAN is typically 20 to 30% too narrow, by our tests."], "caution": "Some of these results are doubtful; see the notes after them.", "structure": {"cell": {"a": 5.592, "b": 10.033, "c": 6.752, "beta": 100.83}, "sites": [["K", "4a", 0, 0, 0], ["K", "4e", 0, 0.3344, 0.25], ["C", "4e", 0, 0.6681, 0.25], ["O", "4e", 0, 0.7969, 0.25], ["O", "8f", 0.1719, 0.3959, 0.6872]], "relaxed_in": "r²SCAN", "starting_structure": "a calculated one from the Materials Project"}, "values": {"host_band_gap_eV": 5.79, "stable_charges": [1, 0], "further_charges_may_be_stable": true, "transition_levels": [{"charges": "+1/0", "above_valence_band_eV": null, "below_conduction_band_eV": null}]}, "ground_state": {"method": "r²SCAN", "program": "our DFT code", "energy_above_hull_meV_per_atom": 0, "magnetic_order": "none"}, "notes_on_the_results": {"notes": ["VASP then ran HSE06 on two of the defect's structures and on the perfect cell, with the atoms held. Those are the states that were stable in r²SCAN or might become so, and the hybrid hasn't tested any other charge. The valence-band top is the perfect cell's highest level, moved by r²SCAN's step from its k-point to the true top, and the gap of 5.8 eV is HSE06's by our DFT code.", "As the Fermi level rises through the gap, the defect's charge goes from +1 to 0. (+1/0) isn't settled: at a charge of 0, the study in r²SCAN, with self-interaction taken out, traps its electron, and the hybrid binds it less than that study does, and by under 0.6 eV if at all, on a structure from that study. It isn't known whether the defect can turn negative.", "Counting from the valence-band top, the study from r²SCAN's energies, in the same gap, has (+1/0) at 4.11 eV. That study's energy at a charge of 0 isn't plain r²SCAN's, whose self-interaction tends to spread a carrier. The trapped electron's energy is taken from its orbital, as calculated in the same structure without that carrier. Not all of that study's levels are settled.", "At a charge of +1, it has 6 O at 2.34 to 2.42 Å, where K had 6 O at 2.63 to 2.73 Å.", "With self-interaction taken out, the study in r²SCAN traps an electron 1.68 eV from the conduction-band bottom, at a charge of 0. Methods can differ by half an eV or more on such a carrier, even on one structure.", "These further numbers aren't settled. A state at a charge of 0 isn't counted, since a carrier is bound less than in r²SCAN with its self-interaction taken out. If it is counted, then by HSE06's own states, at +1 and 0, (+1/0) lies 0.20 eV below the conduction-band bottom.", "No starting structure put a second electron into the first one's distortion, so a state with two may lie lower than any here, which would deepen its level or add one.", "HSE06 often makes so wide a gap too narrow, by a few tenths of an eV or, in the widest, by over 2 eV, so levels may lie further from one edge or both than is given, and one just inside the true gap may be missed.", "Another form of this crystal is 2 meV per atom lower, so this one may be unstable to a distortion that this supercell can't hold."], "on_the_method": {"known_error": "Twenty donors' levels were 0.13 eV from measured ones on average, but the eight deeper than 0.1 eV were 0.3 off and the worst 1.2."}}, "run_times": {"this_property": ["Our DFT code, r²SCAN single point (12 atoms, 48 k-points): 5 s on 4 vCPUs (AMD EPYC).", "Our DFT code, HSE06 single point with band energies (12 atoms, 30 k-points, bands at 1 k-point): 27 s on 16 vCPUs (AMD EPYC).", "Our DFT code, r²SCAN single point with band energies (12 atoms, 108 k-points, bands at 4 k-points): 6 s on 4 vCPUs (AMD EPYC).", "Our DFT code, r²SCAN DFPT Γ-point phonons, permittivity and Born charges with their ground state (12 atoms, 48 k-points, further k-points of its own for the field's response): 20 s on 16 vCPUs (AMD EPYC).", "pydefect, finite-size charge corrections, 16 runs: 2 to 3 s each on 4 vCPUs (AMD EPYC), summing to 47 s.", "Its runs, timed or not, include those on the perfect crystal, and the semilocal search for the defect's structures."]}}